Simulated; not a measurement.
{"material": "Ti₃Au on Ge(111)", "family": "metallic compounds on silicon and germanium", "design": {"semiconductor": "Ge", "face": "(111)", "contact": "Ti3Au"}, "name": "Ti₃Au on Ge(111)", "semiconductor": "Ge", "semiconductor_face": "(111)", "contact": "Ti3Au", "contact_structure": "relaxed from COD 1510314", "contact_space_group": "Pm-3n", "spin": "none, so any magnetic order is left out", "terminating_element": null, "segregated_element": null, "method": "Periodic cells of alternating semiconductor and contact, each with two interfaces and its own orientation of the contact, which takes the strain. The learned potential PET-MAD chose each cell's endings and arrangement. Our DFT code then relaxed all but the semiconductor's middle in r²SCAN (PAW, 480 eV). A barrier joins r²SCAN's Fermi level to the bulk's HSE06 band edges through the electrostatic potential in that middle, with spin–orbit coupling in the valence edge. It and the interface energy are means of the cell's two interfaces. The interface energy is against the bulk semiconductor and the strained contact, whose strain energy is the learned potential's, at the chemical potentials given, which are in the middle of any range that is left free, and against the pure element for any added atoms. That with no reservoir has each cell at the potentials that favour it least, of those that the two crystals allow. A relaxation has settled once its forces are under 0.12 eV/Å and the next step promises under 0.03 eV, or once they are under 0.35 eV/Å and two steps have gained under 0.03 eV.", "check_against_measurements": {"summary": "This method failed its comparison with measurements on such contacts. Against published barriers of 12 compound contacts on Si and Ge, half of them sputtered nitrides and most with one reading, it was 0.30 eV off (root mean square). The difference between two contacts was 0.36 eV off, which is worse than the 0.26 eV of predicting none, and had the right sign in only 7 of 18 pairs that differ by 0.2 eV or more. Three of the nitrides, including the worst miss, had an amorphous layer at the interface, which the calculation lacks, but it fails without them too. SiGe and interface energies are unchecked. So these values are this method's, and aren't known to be a real contact's.", "properties": {}}, "known_limit": "In the comparison with measurements, six of the seven contacts on Ge whose electron barriers were calculated under 0.35 eV measure 0.49 to 0.60 eV. So a low calculated electron barrier on Ge, or a high one for holes, is probably not a real contact's.", "notes": ["every interface is clean and at 0 K; the search lets the outer 3 to 4 Å of each crystal mix, which for a reactive metal can take up most or all of the contact, as that may be only 11 Å thick", "the search is short and can miss the lowest arrangement, and the barriers have no image lowering or band bending", "the k-mesh is shifted to leave out the zone's centre, so states at a band's very edge aren't sampled; a negative barrier means that the Fermi level lies in the band, and its size is rough", "VASP supplied the band edges' small steps from the k-mesh to the true extrema, and the spin–orbit shift"], "caution": "Some of these results are doubtful; see the notes after them.", "electron_barrier_eV": 0.31, "hole_barrier_eV": 0.34, "hse06_band_gap_eV": 0.65, "interface_energy_J_per_m2": -0.06, "interface_energy_with_no_reservoir_J_per_m2": 0.3, "values_are": "means over the cells", "cells_without_a_result": 0, "barrier_standard_error_eV": 0.18, "barrier_standard_error_is": "from the difference between a cell's two interfaces", "chemical_potentials_against_the_elements_eV": {"Ge": 0.0, "Ti": -0.27, "Au": -0.8}, "cells": [{"contact_face": "(111)", "contact_strains_percent": [-3.3, -3.3], "area_angstrom2": 41.8, "formula": "Au9Ge47Ti34", "electron_barrier_eV": 0.31, "hole_barrier_eV": 0.34, "interface_energy_J_per_m2": -0.06, "rough_electron_barriers_at_the_semiconductors_upper_and_lower_faces_from_the_field_in_its_middle_eV": [0.13, 0.49], "depth_of_the_deepest_atom_whose_bonding_differs_from_the_bulks_angstrom": 4.2, "k_mesh": [4, 4, 1], "largest_force_eV_per_angstrom": 0.112, "relaxation_settled": true, "thickest_mixed_layer_angstrom": 2.8, "contact_atoms": 43, "contact_atoms_over_3.6_angstrom_from_the_semiconductors": 25, "structure_from_the_learned_potential": {"lattice_angstrom": [[0.0, 6.951, 0.0], [-6.02, -3.476, 0.0], [-1.214, 1.233, 41.062]], "species": ["Ti", "Ti", "Ti", "Au", "Ti", "Ti", "Ti", "Au", "Ti", "Ti", "Ti", "Ge", "Ge", "Ti", "Ti", "Ge", "Ge", "Ge", "Ge", "Ge", "Ge", "Ge", "Ge", "Ge", "Ge", "Ge", "Ge", "Ge", "Ge", "Ge", "Ge", "Ge", "Ge", "Ge", "Ge", "Ge", "Ge", "Ge", "Ge", "Ge", "Ge", "Ge", "Ge", "Ge", "Ge", "Ge", "Ge", "Ge", "Ge", "Ge", "Ge", "Ge", "Ge", "Ge", "Ge", "Ti", "Ti", "Ge", "Ge", "Ge", "Ge", "Ge", "Ti", "Ti", "Ti", "Au", "Ti", "Ti", "Ti", "Au", "Ti", "Ti", "Ti", "Au", "Ti", "Ti", "Ti", "Au", "Ti", "Ti", "Ti", "Au", "Ti", "Ti", "Ti", "Au", "Ti", "Ti", "Ti", "Au"], "cartesian_positions_angstrom": [[-2.548, 3.444, -17.042], [-5.597, 3.432, -17.058], [-4.077, 0.809, -17.038], [-0.073, 2.57, -16.215], [-3.572, -1.839, -15.591], [-2.118, 0.825, -15.541], [-0.488, 5.206, -15.474], [-3.99, 2.593, -14.814], [-0.159, 0.843, -13.974], [-4.647, -0.163, -13.859], [-1.463, 3.492, -13.747], [-2.193, -0.901, -13.636], [-5.414, 1.944, -12.738], [-3.994, 4.25, -12.463], [-2.691, 1.486, -12.369], [-0.11, 2.305, -11.816], [-0.755, -0.064, -11.121], [-3.706, -0.512, -11.036], [-1.927, 3.932, -11.015], [-6.03, 3.473, -8.682], [-4.02, -0.014, -8.62], [-2.007, 3.496, -8.596], [-2.004, 1.149, -7.8], [-6.017, 1.173, -7.79], [-4.031, -2.317, -7.784], [-2.007, 1.158, -5.325], [-4.013, -2.317, -5.325], [0.0, 4.634, -5.325], [0.0, 2.317, -4.506], [-2.007, 5.793, -4.506], [-4.013, 2.317, -4.506], [0.0, 2.317, -2.048], [-2.007, -1.158, -2.048], [-4.013, 2.317, -2.048], [-4.013, 0.0, -1.229], [0.0, 6.951, -1.229], [-2.007, 3.476, -1.229], [-4.013, 0.0, 1.229], [0.0, 0.0, 1.229], [-2.007, 3.476, 1.229], [-2.007, 1.158, 2.048], [-4.013, 4.634, 2.048], [0.0, 4.634, 2.048], [-2.007, 1.158, 4.506], [-4.013, -2.317, 4.506], [0.0, 4.634, 4.506], [0.0, 2.317, 5.325], [-2.007, 5.793, 5.325], [-4.013, 2.317, 5.325], [-2.103, -1.101, 7.706], [-0.102, 2.377, 7.8], [-4.084, 2.323, 7.839], [-2.117, 3.533, 8.794], [-4.11, 0.046, 8.84], [-6.064, 3.461, 8.728], [-2.066, -1.028, 10.263], [-5.432, -1.668, 10.518], [-0.633, 4.02, 11.088], [-1.553, 0.944, 12.056], [-4.539, 1.514, 12.243], [-3.575, -1.442, 12.288], [-5.293, -3.151, 13.021], [-1.231, 5.454, 13.271], [0.172, 2.947, 13.318], [-2.651, 3.032, 13.171], [-3.289, 0.341, 14.339], [-0.807, 1.136, 14.941], [-3.773, -2.243, 14.956], [-5.217, 2.092, 14.987], [-1.256, 3.798, 15.626], [-1.745, -0.565, 16.459], [-3.258, 2.101, 16.462], [-4.812, -0.552, 16.48], [-5.281, -3.142, 17.222], [-2.755, 4.675, 17.964], [-1.281, 2.078, 17.965], [0.225, 4.651, 17.969], [-3.274, 0.329, 18.722], [-3.786, 2.946, 19.484], [-0.749, -0.539, 19.483], [-5.287, -1.425, 19.492], [-1.27, 3.804, 20.242], [-4.765, 1.186, 21.0], [-3.272, -1.395, 20.998], [-1.786, 1.19, 20.997], [-5.282, -3.149, 21.76], [0.204, 2.938, 22.512], [-2.769, 2.952, 22.516], [-1.261, 5.527, 22.521], [-3.276, 0.322, 23.271]]}, "structure_relaxed_in_r2scan": {"lattice_angstrom": [[0.0, 6.951, 0.0], [-6.02, -3.476, 0.0], [-1.18, 1.241, 41.018]], "species": ["Ti", "Ti", "Ti", "Au", "Ti", "Ti", "Ti", "Au", "Ti", "Ti", "Ti", "Ge", "Ge", "Ti", "Ti", "Ge", "Ge", "Ge", "Ge", "Ge", "Ge", "Ge", "Ge", "Ge", "Ge", "Ge", "Ge", "Ge", "Ge", "Ge", "Ge", "Ge", "Ge", "Ge", "Ge", "Ge", "Ge", "Ge", "Ge", "Ge", "Ge", "Ge", "Ge", "Ge", "Ge", "Ge", "Ge", "Ge", "Ge", "Ge", "Ge", "Ge", "Ge", "Ge", "Ge", "Ti", "Ti", "Ge", "Ge", "Ge", "Ge", "Ge", "Ti", "Ti", "Ti", "Au", "Ti", "Ti", "Ti", "Au", "Ti", "Ti", "Ti", "Au", "Ti", "Ti", "Ti", "Au", "Ti", "Ti", "Ti", "Au", "Ti", "Ti", "Ti", "Au", "Ti", "Ti", "Ti", "Au"], "cartesian_positions_angstrom": [[-2.558, 3.451, -17.022], [-5.625, 3.455, -17.012], [-4.127, 0.816, -17.007], [-0.088, 2.569, -16.206], [-3.598, -1.844, -15.538], [-2.151, 0.839, -15.532], [-0.53, 5.201, -15.489], [-4.03, 2.59, -14.776], [-0.184, 0.846, -13.941], [-4.633, -0.138, -13.88], [-1.526, 3.449, -13.781], [-2.176, -0.903, -13.623], [-5.427, 1.922, -12.667], [-3.97, 4.295, -12.475], [-2.667, 1.451, -12.329], [-0.105, 2.321, -11.79], [-0.755, -0.076, -11.084], [-3.693, -0.53, -10.984], [-1.9, 3.964, -11.01], [-6.014, 3.475, -8.676], [-4.031, -0.01, -8.587], [-2.004, 3.476, -8.595], [-1.992, 1.132, -7.8], [-6.023, 1.172, -7.792], [-4.008, -2.325, -7.785], [-2.007, 1.158, -5.325], [-4.013, -2.317, -5.325], [0.0, 4.634, -5.325], [0.0, 2.317, -4.506], [-2.007, 5.793, -4.506], [-4.013, 2.317, -4.506], [0.0, 2.317, -2.048], [-2.007, -1.158, -2.048], [-4.013, 2.317, -2.048], [-4.013, 0.0, -1.229], [0.0, 6.951, -1.229], [-2.007, 3.476, -1.229], [-4.013, 0.0, 1.229], [0.0, 0.0, 1.229], [-2.007, 3.476, 1.229], [-2.007, 1.158, 2.048], [-4.013, 4.634, 2.048], [0.0, 4.634, 2.048], [-2.007, 1.158, 4.506], [-4.013, -2.317, 4.506], [0.0, 4.634, 4.506], [0.0, 2.317, 5.325], [-2.007, 5.793, 5.325], [-4.013, 2.317, 5.325], [-2.04, -1.145, 7.717], [-0.068, 2.365, 7.77], [-4.041, 2.32, 7.84], [-2.045, 3.513, 8.804], [-4.085, 0.03, 8.8], [-6.024, 3.47, 8.707], [-2.02, -0.892, 10.272], [-5.495, -1.571, 10.481], [-0.689, 4.067, 11.079], [-1.472, 0.991, 12.059], [-4.564, 1.476, 12.25], [-3.594, -1.508, 12.224], [-5.301, -3.189, 13.03], [-1.303, 5.479, 13.268], [0.182, 2.931, 13.3], [-2.692, 2.976, 13.237], [-3.314, 0.314, 14.368], [-0.807, 1.152, 14.96], [-3.808, -2.277, 14.956], [-5.265, 2.081, 15.001], [-1.288, 3.799, 15.63], [-1.77, -0.592, 16.468], [-3.245, 2.091, 16.483], [-4.84, -0.542, 16.489], [-5.288, -3.155, 17.225], [-2.803, 4.698, 17.974], [-1.298, 2.043, 17.971], [0.235, 4.664, 17.956], [-3.289, 0.329, 18.729], [-3.771, 2.945, 19.485], [-0.765, -0.552, 19.49], [-5.3, -1.415, 19.486], [-1.274, 3.806, 20.235], [-4.792, 1.195, 20.986], [-3.275, -1.403, 20.988], [-1.78, 1.203, 20.984], [-5.28, -3.147, 21.747], [0.244, 2.908, 22.497], [-2.779, 2.959, 22.517], [-1.257, 5.567, 22.494], [-3.282, 0.342, 23.246]]}}], "notes_on_the_results": {"notes": ["at electron barriers under 0.28 eV the Fermi level is inside r²SCAN's own conduction band, whose electrons may hold the barrier up", "in its cell the two crystals have mixed, so the interface isn't abrupt: the barrier there is that of the mixed layer found, and not of the contact's own crystal and face, and the interface energy includes the heat of that reaction, as far as this thin cell and short search let it go", "the search could add or remove atoms at the chemical potentials given, as if from a reservoir, and the interface energy includes what that gained; had the two crystals been their only source, with pure elements left over, the same cells would give 0.30 J/m², or less if those elements reacted in turn"]}, "run_times": ["structure search with the learned potential PET-MAD, 2 runs (90 to 142 atoms): 306 to 534 s each on 16 vCPUs (Intel Xeon).", "r²SCAN relaxation in our DFT code (90 atoms): 113 s on 16 vCPUs (AMD EPYC).", "r²SCAN single point in our DFT code (90 atoms): 331 s on 16 vCPUs (AMD EPYC)."]}